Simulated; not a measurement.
{"formula": "Y2Pd3GaGe4", "space_group": "P-4m2", "property": "Bader charges", "method": {"name": "r²SCAN, with Bader's analysis of the density", "program": "our DFT code", "known_error": "In our tests on over 100 crystals, our DFT code's and VASP's mean charges of an element differed by 0.01 e in the median, and by about 0.3 e at most, in perchlorates, where our DFT code's match a calculation with all the electrons."}, "notes": ["Sites are numbered by element in the order of the structure's list, and are given only where an element's atoms differ by 0.05 e or more.", "A Bader charge is not an oxidation state: in a salt it's usually smaller, and in an alloy it also counts how the atoms share the space.", "Our own script averages the atoms' charges, and gives any maximum of the density on a bond between two like atoms of a non-metal or metalloid to those atoms.", "Electrons between the atoms, as in an electride, count as an atom's unless the density has a maximum there."], "structure": {"cell": {"a": 4.046, "c": 11.169}, "sites": [["Y", "2g", 0, 0.5, 0.2459], ["Pd", "1a", 0, 0, 0], ["Pd", "2g", 0, 0.5, 0.6404], ["Ga", "1b", 0.5, 0.5, 0], ["Ge", "1c", 0.5, 0.5, 0.5], ["Ge", "1d", 0, 0, 0.5], ["Ge", "2g", 0, 0.5, 0.8573]], "relaxed_in": "r²SCAN", "starting_structure": "a calculated one from the Alexandria database"}, "values": {"mean_charges_e": {"Y": 1.76, "Pd": -0.9, "Ga": 0.24, "Ge": -0.27}, "charges_of_unlike_sites_e": {"Pd1": -0.71, "Pd2": -0.99, "Ge1": 0.04, "Ge2": 0.04, "Ge3": -0.58}, "mean_basin_volumes_Å3": {"Y": 15.9, "Pd": 20.6, "Ga": 15.4, "Ge": 18.5}}, "ground_state": {"method": "r²SCAN", "program": "our DFT code", "energy_above_hull_meV_per_atom": 41, "magnetic_order": "none"}, "run_times": {"this_property": ["Our DFT code, r²SCAN single point with Bader charges (10 atoms, 486 k-points): 40 s on 4 vCPUs (AMD EPYC)."]}}